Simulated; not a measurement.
{"formula": "Ca4Mg4Fe3H22", "space_group": "P-43m", "property": "phonon spectrum", "method": {"name": "harmonic phonons by finite displacements in r²SCAN", "program": "The DFT code for the forces and phonopy 4.13 for the interpolation, with our own scripts for the force constants and sums", "known_error": "In our tests of r²SCAN on insulators without moments, the highest optical frequency at Γ, without any longitudinal shift, was typically 1.3% from the measured one (91 crystals) and the entropy at 298 K 1.2% (62), with nine in ten within about 6 and 4%, but one soft polar mode was 30% too low."}, "notes": ["The force constants are from frozen waves at 4 distinct wavevectors, on a superlattice that is at least 13 Å across.", "The LO–TO splitting is from Born charges and ε∞ found by perturbation theory with r²SCAN.", "The sums over the modes are given whether or not the crystal survives to each temperature, and leave out anharmonicity and thermal expansion.", "An instability between the calculated wavevectors could be missed, as could a weak one to a uniform strain.", "The Debye temperature is that of a Debye spectrum with the same mean frequency, and can lie far from the usual one, which rests on the sound waves.", "The dispersion's lines are in the reciprocal axes of the conventional cell, and run from Γ up to the wave that doubles the primitive cell. A point with * is interpolated, which is least sure for the lowest branches, and can make a real mode imaginary. At ζ = 0 the longitudinal modes have their shift for that direction. Only the lowest and the highest modes are listed, and … stands for the rest.", "The remaining notes are on the crystal's structure and ground state.", "The gap in r²SCAN is typically 20 to 30% too narrow, by our tests."], "caution": "Some of these results are doubtful; see the notes after them.", "values": {"has_imaginary_modes": null, "highest_frequency_cm-1": 1894, "optical_frequencies_at_gamma_cm-1": [36, 36, 36, 138, 138, 138, 154, 154, 154, 162, 162, 187, 187, 187, 193, 210, 210, 210, 212, 212, 212, 231, 231, 231, 300, 300, 300, 308, 308, 332, 332, 332, 340, 488, 488, 488, 509, 509, 509, 743, 743, 743, 774, 774, 774, 799, 799, 799, 825, 825, 825, 863, 863, 863, 892, 892, 892, 927, 927, 948, 948, 948, 968, 968, 968, 1036, 1036, 1036, 1181, 1181, 1181, 1208, 1208, 1208, 1307, 1307, 1307, 1402, 1698, 1698, 1698, 1704, 1704, 1704, 1741, 1741, 1741, 1774, 1774, 1774, 1810, 1810, 1833, 1848, 1848, 1894], "frequencies_at_zone_boundary_cm-1": {"X": [49, 96, 96, 105, 105, 147, 151, 151, 151, 152, 158, 158, 159, 167, 175, 180, 180, 191, 191, 198, 207, 212, 212, 230, 230, 233, 288, 289, 292, 292, 298, 316, 325, 333, 384, 384, 431, 431, 494, 509, 512, 512, 747, 751, 751, 764, 764, 780, 793, 793, 810, 824, 832, 832, 864, 864, 864, 894, 894, 915, 923, 947, 948, 957, 957, 959, 959, 969, 1037, 1037, 1042, 1181, 1185, 1185, 1204, 1204, 1209, 1307, 1307, 1319, 1403, 1680, 1701, 1701, 1701, 1701, 1712, 1736, 1741, 1741, 1774, 1806, 1811, 1812, 1816, 1830, 1843, 1844, 1883], "R": [91, 91, 91, 135, 135, 151, 151, 151, 152, 152, 152, 184, 184, 184, 185, 185, 185, 190, 190, 190, 197, 197, 216, 216, 217, 264, 272, 272, 272, 294, 294, 294, 304, 402, 402, 402, 424, 424, 424, 485, 523, 523, 732, 732, 732, 778, 778, 778, 802, 802, 814, 814, 814, 843, 854, 878, 878, 909, 909, 909, 919, 919, 950, 950, 950, 962, 962, 962, 1030, 1030, 1049, 1184, 1184, 1184, 1208, 1208, 1208, 1313, 1313, 1313, 1405, 1630, 1630, 1630, 1694, 1694, 1771, 1771, 1771, 1804, 1804, 1804, 1813, 1813, 1813, 1836, 1838, 1838, 1838], "M": [99, 130, 130, 133, 137, 138, 138, 145, 152, 152, 156, 166, 166, 179, 181, 185, 185, 187, 193, 201, 203, 203, 219, 221, 221, 244, 257, 257, 291, 293, 298, 298, 317, 391, 391, 396, 424, 434, 434, 497, 514, 523, 747, 751, 751, 764, 764, 771, 774, 815, 815, 829, 830, 832, 855, 865, 876, 907, 913, 915, 915, 915, 955, 955, 955, 960, 960, 963, 1029, 1038, 1045, 1184, 1185, 1185, 1205, 1206, 1206, 1309, 1309, 1314, 1404, 1630, 1692, 1692, 1693, 1701, 1701, 1741, 1767, 1774, 1805, 1806, 1806, 1813, 1825, 1825, 1840, 1840, 1867]}, "dispersion_cm-1": {"(ζ, 0, 0)": {"ζ = 0": [0, 0, 0, 36, 36, 36, 138, 138, 138, 154, 154, 162, 162, 164, 187, 187, 193, 208, 210, 210, 212, 212, 212, 227, 231, 231, 295, 300, 300, "…", 1774, 1774, 1810, 1810, 1833, 1848, 1848, 1894], "ζ = 1/4*": [43, 54, 54, 86, 96, 96, 135, 135, 141, 158, 158, 158, 164, 168, 181, 181, 187, 203, 206, 206, 213, 213, "…", 1824, 1830, 1842, 1847, 1890], "ζ = 1/2": [49, 96, 96, 105, 105, 147, 151, 151, 151, 152, 158, 158, 159, 167, 175, 180, 180, 191, 191, 198, 207, "…", 1816, 1830, 1843, 1844, 1883]}, "(ζ, ζ, 0)": {"ζ = 0": [0, 0, 0, 36, 36, 36, 138, 138, 138, 154, 154, 162, 162, 164, 187, 187, 193, 208, 210, 210, 212, 212, 212, 227, 231, 231, 295, 300, 300, "…", 1774, 1774, 1810, 1810, 1833, 1848, 1848, 1894], "ζ = 1/4*": [71, 76, 79, 108, 118, 122, 135, 143, 144, 152, 159, 159, 167, 169, 176, "…", 1823, 1826, 1838, 1843, 1884], "ζ = 1/2": [99, 130, 130, 133, 137, 138, 138, 145, 151, 151, 156, 166, 166, 179, 181, 185, 185, 187, 193, 201, "…", 1806, 1806, 1813, 1825, 1825, 1840, 1840, 1867]}, "(ζ, ζ, ζ)": {"ζ = 0": [0, 0, 0, 36, 36, 36, 138, 138, 138, 154, 154, 162, 162, 164, 187, 187, 193, 208, 210, 210, 212, 212, 212, 227, 231, 231, 295, 300, 300, "…", 1774, 1774, 1810, 1810, 1833, 1848, 1848, 1894], "ζ = 1/4*": [84, 85, 85, 127, 127, 137, 142, 150, 150, 156, 156, 157, 166, 166, 184, 184, 187, 192, 192, 202, 210, 210, 215, "…", 1798, 1822, 1823, 1823, 1837, 1837, 1879], "ζ = 1/2": [91, 91, 91, 135, 135, 151, 151, 151, 152, 152, 152, 184, 184, 184, 185, 185, 185, 190, 190, 190, 197, 197, 216, 216, 217, 264, 272, 272, 272, 294, 294, 294, 304, 402, 402, 402, "…", 1771, 1771, 1771, 1804, 1804, 1804, 1813, 1813, 1813, 1836, 1838, 1838, 1838]}}, "density_of_states": {"bin_width_cm-1": 100, "percent_of_modes": [2, 17, 12, 5, 4, 2, 0, 7, 9, 10, 3, 3, 3, 3, 1, 0, 3, 7, 8]}, "mean_frequency_cm-1": 810, "mean_frequency_by_element_cm-1": {"Ca": 190, "Mg": 241, "Fe": 260, "H": 1101}, "debye_temperature_of_the_mean_frequency_K": 1554, "widest_gap_cm-1": 225, "branch_groups": [{"branches": 36, "range_cm-1": [0, 402], "kinetic_energy_percent": {"Ca": 33, "Mg": 33, "Fe": 22, "H": 12}}, {"branches": 6, "range_cm-1": [424, 523], "kinetic_energy_percent": {"H": 91}}, {"branches": 15, "range_cm-1": [732, 878], "kinetic_energy_percent": {"H": 99}}, {"branches": 11, "range_cm-1": [892, 971], "kinetic_energy_percent": {"H": 99}}, {"branches": 3, "range_cm-1": [1029, 1049], "kinetic_energy_percent": {"H": 99}}, {"branches": 3, "range_cm-1": [1181, 1185], "kinetic_energy_percent": {"H": 99}}, {"branches": 3, "range_cm-1": [1204, 1209], "kinetic_energy_percent": {"H": 99}}, {"branches": 3, "range_cm-1": [1307, 1321], "kinetic_energy_percent": {"H": 98}}, {"branches": 1, "range_cm-1": [1402, 1405], "kinetic_energy_percent": {"H": 98}}, {"branches": 18, "range_cm-1": [1630, 1894], "kinetic_energy_percent": {"H": 99}}], "zero_point_energy_meV_per_atom": 150.6, "vibrational_free_energy_meV_per_atom": {"50 K": 151, "100 K": 150, "200 K": 145, "298 K": 135, "600 K": 83, "1000 K": -29}, "vibrational_entropy_J_per_K_mol_atoms": {"50 K": 0.6, "100 K": 2.7, "200 K": 7.3, "298 K": 11.3, "600 K": 21.6, "1000 K": 31.7}, "isochoric_heat_capacity_J_per_K_mol_atoms": {"50 K": 1.6, "100 K": 4.8, "200 K": 8.7, "298 K": 11.5, "600 K": 17.8, "1000 K": 21.5}, "isochoric_specific_heat_at_298_K_J_per_g_K": 0.851, "mean_on_site_force_constant_N_per_m": {"Ca": 98, "Mg": 106, "Fe": 494, "H": 86}, "rms_displacement_along_one_axis_at_298_K_Å": null, "rms_displacement_along_one_axis_at_0_K_Å": null}, "structure": {"cell": {"a": 6.635}, "sites": [["Ca", "4e", 0.2075, 0.2075, 0.2075], ["Mg", "4e", 0.711, 0.711, 0.711], ["Fe", "3c", 0, 0.5, 0.5], ["H", "4e", 0.8712, 0.8712, 0.8712], ["H", "6g", 0.2363, 0.5, 0.5], ["H", "12h", 0.263, 0.5, 0]], "relaxed_in": "r²SCAN", "starting_structure": "a calculated one from the Materials Project"}, "ground_state": {"method": "r²SCAN", "program": "dft", "energy_above_hull_meV_per_atom": 0, "magnetic_order": "none"}, "notes_on_the_results": {"notes": ["The mode of 36 cm⁻¹ at Γ is within the calculation's noise of zero, and so might be imaginary.", "The optical frequencies at Γ are without the shift of the longitudinal modes, which takes none above the highest.", "The zone's boundary is listed only where a wave doubles the cell. The softest mode there has 48% of its kinetic energy on Fe and 46% on H. H moves furthest.", "A mode at Γ or on the zone's boundary is too soft, beside the calculation's noise, to be sure of its frequency or that it's real, so the displacements are unsettled and may be far off, and the sums at 50 to 200 K are less sure than the rest."]}, "run_times": {"this_property": ["r²SCAN single point (33 atoms, 128 k-points): 25 s on 4 vCPUs (AMD EPYC).", "r²SCAN single point, 49 runs: from 13 s (33 atoms, 128 k-points) to 53 s (66 atoms, 64 k-points) on 16 vCPUs (AMD EPYC), summing to 29 min.", "r²SCAN DFPT permittivity and Born charges with their ground state (33 atoms, 54 k-points, further k-points of its own for the field's response): 16 s on 16 vCPUs (AMD EPYC).", "phonopy, phonon spectrum and thermal properties from given force constants (33 atoms): 4 s on 4 vCPUs (AMD EPYC).", "phonopy, phonon density of states from given force constants (33 atoms): 2 s on 4 vCPUs (AMD EPYC).", "phonopy, phonon dispersion from given force constants (33 atoms): 2 s on 4 vCPUs (AMD EPYC).", "Together these used 7.9 vCPU-hours."]}}